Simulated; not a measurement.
{"formula": "VIrSn", "space_group": "F-43m", "property": "electronic permittivity and Born charges", "method": {"name": "HSE06 perturbation theory, with the ions held, on the structure from r²SCAN", "program": "dft", "known_error": "In our tests of HSE06 on 19 crystals without moments, the electronic permittivity was typically 2% from the measured one, and at worst 35% too low."}, "notes": ["The indices and the reflectance, at normal incidence, hold well below the gap and above the vibrations, and the polarisability is by Clausius and Mossotti's relation.", "The structure's stability wasn't tested in HSE06.", "The values leave out spin–orbit coupling.", "The remaining notes are on the crystal's structure and ground state.", "In an intermetallic compound, boride, carbide or silicide of a transition metal, the gap in r²SCAN can be too wide as well as too narrow."], "caution": "Some of these results are doubtful; see the notes after them.", "structure": {"cell": {"a": 6.05}, "sites": [["V", "4a", 0, 0, 0], ["Ir", "4c", 0.25, 0.25, 0.25], ["Sn", "4b", 0.5, 0.5, 0.5]], "relaxed_in": "r²SCAN", "starting_structure": "a calculated one from the Alexandria database"}, "values": {"electronic_permittivity": 22.3, "refractive_index": 4.72, "principal_refractive_indices": [4.718, 4.718, 4.718], "birefringence": 0.0, "reflectance_below_the_gap": 0.423, "electronic_polarisability_Å3_per_formula_unit": 11.6, "electronic_permittivity_tensor": [[22.3, 0, 0], [0, 22.3, 0], [0, 0, 22.3]], "born_charges_e": [{"site": "V", "mean": 4.61}, {"site": "Ir", "mean": -6.92}, {"site": "Sn", "mean": 2.32}]}, "ground_state": {"method": "r²SCAN", "program": "dft", "energy_above_hull_meV_per_atom": 40, "magnetic_order": "none"}, "notes_on_the_results": {"notes": ["Where the gap without exact exchange is narrow or closed, as it is here, HSE06's electronic permittivity can be far off."]}, "run_times": {"this_property": ["HSE06 single point (3 atoms, 5×5×5 k-mesh): 7 s on 16 vCPUs (Intel Xeon).", "HSE06 DFPT permittivity and Born charges with their ground state (3 atoms, 5×5×5 k-mesh, 6×6×6 k-mesh for the field's response in a reduced basis, 10×10×10 k-mesh for the sum of the electric susceptibility, 3×3×3 k-mesh for the exact exchange in that response): 1.8 min on 16 vCPUs (Intel Xeon).", "Together these used 31 vCPU-minutes."]}}